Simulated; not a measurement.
{"formula": "CsCl", "space_group": "Pm-3m", "property": "the elastic constants, and the bulk, shear and Young's moduli", "method": {"name": "small strains, starting from the crystal as relaxed in r²SCAN", "program": "our DFT code", "run_in": "r²SCAN", "as_run": ["Our DFT code strained the relaxed crystal, in r²SCAN."], "in_general": "The cell is strained slightly along each independent direction, its atoms are relaxed, and the elastic constants are read from the stresses, in the ground state's own method and magnetic order. The moduli are Hill's means for a dense polycrystal at 0 K. They say how a perfect crystal gives at first, and nothing of when it yields or breaks. Our DFT code, VASP or ABINIT gives the forces and stresses, and our own scripts fit the constants to them. Outside our DFT code they also relax the atoms, and they correct VASP's stress for its cutoff."}, "notes": ["Our DFT code strained the relaxed crystal, in r²SCAN."], "values": {"bulk_modulus_in_GPa": 18, "shear_modulus_in_GPa": 11, "Young's_modulus_in_GPa": 27}, "structure": {"cell": {"a": 4.14}, "sites": [["Cs", "1a", 0, 0, 0], ["Cl", "1b", 0.5, 0.5, 0.5]], "relaxed_in": "r²SCAN", "starting_structure": "a measured one from the Crystallography Open Database"}, "notes_on_the_results": {"notes": ["Elastic constants in GPa (atoms relaxed under strains of about 1%): C₁₁ = 37.1, C₁₂ = 9.0, C₄₄ = 9.0.", "A polycrystal, by Hill's mean: bulk modulus 18.3 GPa, shear modulus 10.8 GPa, Young's modulus 27.0 GPa, Poisson's ratio 0.25."]}, "run_times": {"this_calculation": ["Our DFT code, r²SCAN relaxation in a fixed cell for the elastic constants, 2 runs (2 atoms, 256 k-points, 1 step): 7 s each on 4 vCPUs (Intel Xeon)."]}}